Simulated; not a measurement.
{"formula": "Ba4Cu3Ga", "space_group": "Pmm2", "property": "relaxed structure and formation energy", "method": {"name": "r²SCAN", "program": "dft", "known_error": "On alloys and other crystals with few anions or none in our tests, it missed measured formation enthalpies by 0.05 eV per atom and volumes by 1.5% on average. Its competing phases and elements may have used any of our builds. Put on one zero, their energies agreed within 0.13 meV per atom in nine of ten, but about one magnetic run in fifty ended in another state."}, "notes": ["The hull is built from a list of measured and predicted phases of these elements, in the same method. Most of those were relaxed by a learned potential and then loosely by DFT, which in a few left the potential's cell as it was.", "In our tests the cohesive energies of 22 transition metals missed by 0.4 eV per atom on average, and a compound carries its elements' errors in proportion.", "The states at the Fermi level are averaged over about 0.1 eV.", "A label such as Ba1 counts that element's sites, in the structure's order.", "The formation energy is relative to bcc Ba, fcc Cu and α-Ga.", "Our list of phases has no other structure of this formula, so none was compared."], "structure": {"cell": {"a": 4.598, "b": 5.006, "c": 11.285}, "sites": [["Ba", "1a", 0, 0, 0], ["Ba", "1b", 0, 0.5, 0.508], ["Ba", "1c", 0.5, 0, 0.7068], ["Ba", "1d", 0.5, 0.5, 0.216], ["Cu", "1a", 0, 0, 0.3203], ["Cu", "1b", 0, 0.5, 0.8145], ["Cu", "1c", 0.5, 0, 0.4023], ["Ga", "1d", 0.5, 0.5, 0.8989]], "relaxed_in": "r²SCAN", "before_relaxation": {"source": "a calculated one from the Alexandria database", "space_group": "Pmm2", "cell": {"a": 4.607, "b": 4.8, "c": 12.214}, "sites": [["Ba", "1a", 0, 0, 0], ["Ba", "1b", 0, 0.5, 0.4942], ["Ba", "1c", 0.5, 0, 0.7142], ["Ba", "1d", 0.5, 0.5, 0.2183], ["Cu", "1a", 0, 0, 0.3105], ["Cu", "1b", 0, 0.5, 0.8119], ["Cu", "1c", 0.5, 0, 0.4053], ["Ga", "1d", 0.5, 0.5, 0.9085]]}}, "values": {"formation_energy_eV_per_atom": -0.088, "energy_above_hull_meV_per_atom": 66, "cohesive_energy_eV_per_atom": 2.92, "band_gap_eV": 0.0, "states_at_fermi_level_per_eV_per_atom": 0.87, "unenhanced_sommerfeld_coefficient_mJ_per_K2_per_mol_of_atoms": 2.05, "density_g_per_cm3": 5.18, "volume_Å3_per_atom": 32.47, "magnetic_order": "none", "kind_of_order_is_decided_in_this_method": false, "dimensions_of_bonding": 3, "is_polar": true, "nearest_neighbours_Å": {"Cu–Cu": 2.48, "Cu–Ga": 2.49, "Ba–Cu": 3.26, "Ba–Ga": 3.31}, "neighbours": {"Ba1": "3 Cu (2 at 3.26 and 1 at 3.61 Å), 4 Ga at 3.59 Å and 6 Ba (2 at 4.03 and 4 at 4.18 Å)", "Ba2": "7 Cu (2 at 3.28, 1 at 3.46 and 4 at 3.60 Å) and 6 Ba (2 at 4.02 and 4 at 4.07 Å)", "Ba3": "2 Ga at 3.31 Å, 5 Cu (1 at 3.44 and 4 at 3.61 Å) and 6 Ba (2 at 4.03 and 4 at 4.07 Å)", "Ba4": "6 Cu (2 at 3.27 and 4 at 3.60 Å), 1 Ga at 3.58 Å and 6 Ba (2 at 4.02 and 4 at 4.18 Å)", "Cu1 and Cu3": "2 Cu at 2.48 Å (136° apart) and 7 Ba at 3.27 to 3.61 Å", "Cu2": "2 Ga at 2.49 Å (135° apart) and 7 Ba (2 at 3.26, 1 at 3.46 and 4 at 3.61 Å)", "Ga": "2 Cu at 2.49 Å (135° apart) and 7 Ba (2 at 3.31, 1 at 3.58 and 4 at 3.59 Å)"}, "lowest_mixture_of_other_formulas": [{"formula": "BaCu", "space_group": "P6_3/mmc", "share_of_atoms": 0.719, "formation_energy_eV_per_atom": -0.039, "structure_is_from": "the Materials Project"}, {"formula": "Ba8Ga7", "space_group": "P2_13", "share_of_atoms": 0.234, "formation_energy_eV_per_atom": -0.468, "structure_is_from": "the Materials Project"}, {"formula": "BaCuGa", "space_group": "P2_13", "share_of_atoms": 0.047, "formation_energy_eV_per_atom": -0.341, "structure_is_from": "Alexandria"}], "energy_above_that_mixture_meV_per_atom": 66}, "notes_on_the_results": {"notes": ["DFT reaches this structure both by itself and after a learned potential has taken the relaxation's first steps. No distortion of lower symmetry was looked for, except any that an order of spins or orbitals brings, so the crystal may be unstable against one.", "No lower state came from starting with parallel or opposed spins.", "Without a learned potential's first steps, moments of up to 0.04 μB survive, but gain under 1 meV per atom."]}, "run_times": {"relaxation_and_ground_state": ["The learned potential PET-MAD, first guess at the structure, which DFT may not use (8 atoms): 19 s on 4 vCPUs (AMD EPYC).", "r²SCAN single point, 14 runs (8 atoms): from 14 s (128 k-points, light settings) to 42 s (144 k-points, spin-polarised, light settings) on 4 vCPUs (AMD EPYC), summing to 7.2 min.", "r²SCAN single point, 3 runs (spin-polarised): from 31 s (16 atoms, 72 k-points, light settings) to 39 s (8 atoms, 336 k-points) on 16 vCPUs (AMD EPYC), summing to 1.7 min.", "r²SCAN relaxation, 4 runs (8 atoms): from 14 s (168 k-points, 5 steps) to 45 s (168 k-points, spin-polarised, 6 steps) on 16 vCPUs (AMD EPYC), summing to 1.8 min.", "r²SCAN single point with band energies (8 atoms, 192 k-points, bands at 186 k-points): 17 s on 16 vCPUs (AMD EPYC).", "Together these used 91 vCPU-minutes."]}}